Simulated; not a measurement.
{"material": "Li(110) on MgSiN₂(100) (β-NaFeO₂ structure)", "family": "metal films on ceramics with which they would react", "design": {"metal": "Li(110)", "substrate": "MgSiN2(100)"}, "interface": "Li(110) on MgSiN₂(100) (β-NaFeO₂ structure)", "metal_structure": "bcc", "model": "A clean film on a clean face, at 0 K. It is strained to a common cell with at least six of its atoms to a layer, and never to a smaller one or a multiple of that, even where the two lattices match, so it usually meets the face at many different sites. The work of adhesion is the work to part them, or twice the metal's surface energy if that is less. The contact angle follows from it by the Young–Dupré equation.", "method": "r²SCAN+rVV10 with PAW at 450 eV, in the DFT code. The learned potential PET-MAD searched for the face's reconstruction and the film's placing, and DFT relaxed the lowest that it found, with the ceramic's lower half held and the film's outer layers rigid. There is no dipole correction. Each material's crystal and surface energy, and an insulator's band edges, were calculated once beforehand, and aren't among this design's timed runs.", "check_against_measurements": {"summary": "This method failed its check. On 45 pairs that would react, changes in the work of adhesion were 1.3 J/m² from those of liquid drops, mostly read at second hand, where 0.45 was allowed and predicting none gives 0.94. Under half of the large changes had the right sign. The drops' works were divided by 0.78, for temperature. A real drop lies on the products of its reaction, while this film lies on the unreacted crystal. The angle was not scored, and the height and any barrier are unchecked.", "properties": {}}, "known_limit": "The work to part is the strained film's, while the metal's surface energy is the unstrained one. The contact angle, the cap on the work of adhesion and any interface energy therefore mix the two, and may be biased where the strain changes the film's area by over 5%, as it does in this cell. The size of that bias wasn't calculated.", "caution": "Some of these results are doubtful; see the notes after them.", "work_of_adhesion_J_per_m2": 1.1, "work_to_part_J_per_m2": 1.62, "work_to_part_before_sides_relax_J_per_m2": 2.83, "work_to_part_by_PET_MAD_J_per_m2": 1.38, "given_back_as_sides_relax_J_per_m2": {"film": 0.37, "ceramic": 0.84}, "contact_angle_degrees": 0, "metal_surface_energy_J_per_m2": 0.55, "ceramic_surface_energy_mean_of_both_faces_J_per_m2": 2.28, "first_layer_above_highest_ceramic_atom_angstrom": 1.56, "first_layer_to_nearest_ceramic_atom": {"Li–N": {"least_angstrom": 1.9, "mean_angstrom": 2.26, "film_atoms": 14, "film_atoms_near_the_least": 12, "near_means_within_angstrom": 0.35}, "Li–Mg": {"least_angstrom": 2.54, "mean_angstrom": 2.95, "film_atoms": 14, "film_atoms_near_the_least": 6, "near_means_within_angstrom": 0.35}, "Li–Si": {"least_angstrom": 2.44, "mean_angstrom": 2.78, "film_atoms": 14, "film_atoms_near_the_least": 9, "near_means_within_angstrom": 0.35}}, "in_the_top_angstrom_of_a_cell_of_the_bare_face": "3 N, 2 Mg and 2 Si", "area_angstrom2": 128.3, "film_principal_strains": [0.0435, 0.0294], "angle_as_laid_between_film_shortest_in_plane_bond_and_face_shortest_repeat_degrees": 47.2, "k_mesh": [3, 3, 1], "electron_barrier_with_HSE06_edges_eV": 2.84, "ceramic_HSE06_gap_on_its_mesh_eV": 5.58, "barrier_range_over_the_middle_atoms_eV": 0.59, "barrier_definition": "The bulk's HSE06 conduction edge, lined up on the electrostatic potential at the slab's middle atoms, less the slab's r²SCAN+rVV10 Fermi level. The range is the span of those atoms' line-ups. That span is between single sites of a thin, relaxed slab, and isn't the mean's error. In 173 test designs the innermost atoms alone moved the mean by at most about 0.25 eV.", "bulk_HSE06_and_r2SCAN_edges_seconds_on_16_CPUs": 57, "crystals": ["MgSiN₂ is indexed in Pna21, with a = 5.263 Å, b = 6.444 Å, c = 4.979 Å, as DFT relaxed it. It started from the Materials Project's entry mp-3677, which PET-MAD relaxed first."], "structure_relaxed_by_PET_MAD": {"cell_angstrom": [[-6.444, 9.957, 0.0], [-6.444, -9.957, 0.0], [0.0, 0.0, 29.173]], "elements": ["N", "N", "N", "N", "Mg", "Mg", "Mg", "Mg", "Si", "Si", "Si", "Si", "N", "N", "N", "N", "N", "N", "N", "N", "Si", "Si", "Si", "Si", "Mg", "Mg", "Mg", "Mg", "N", "N", "N", "N", "N", "N", "N", "N", "Mg", "Mg", "Mg", "Mg", "Si", "Si", "Si", "Si", "N", "N", "N", "N", "N", "N", "N", "N", "Si", "Si", "Si", "Si", "Mg", "Mg", "Mg", "Mg", "N", "N", "N", "N", "N", "N", "N", "N", "Mg", "Mg", "Mg", "Mg", "Si", "Si", "Si", "Si", "N", "N", "N", "N", "N", "N", "N", "N", "Si", "Si", "Si", "Si", "Mg", "Mg", "Mg", "Mg", "N", "N", "N", "N", "N", "N", "N", "N", "Mg", "Mg", "Mg", "Mg", "Si", "Si", "Si", "Si", "N", "N", "N", "N", "N", "N", "N", "N", "Si", "Si", "Si", "Si", "Mg", "Mg", "Mg", "Mg", "N", "N", "N", "N", "Li", "Li", "Li", "Li", "Li", "Li", "Li", "Li", "Li", "Li", "Li", "Li", "Li", "Li", "Li", "Li", "Li", "Li", "Li", "Li", "Li", "Li", "Li", "Li", "Li", "Li", "Li", "Li", "Li", "Li", "Li", "Li", "Li", "Li", "Li", "Li", "Li", "Li", "Li", "Li", "Li", "Li", "Li", "Li", "Li", "Li", "Li", "Li", "Li", "Li", "Li", "Li", "Li", "Li", "Li", "Li"], "positions_angstrom": [[-11.943, -0.466, 5.5], [-5.499, 4.513, 5.5], [-5.499, -5.445, 5.5], [-5.499, -0.466, 5.5], [-5.625, 7.481, 5.537], [-5.625, 2.503, 5.537], [-5.625, -7.455, 5.537], [-5.625, -2.476, 5.537], [-8.925, -2.378, 6.056], [-2.481, 2.601, 6.056], [-8.925, 2.601, 6.056], [-2.481, -2.378, 6.056], [-9.052, -0.76, 5.852], [-9.052, -5.739, 5.852], [-9.052, 4.218, 5.852], [-2.608, -0.76, 5.852], [-10.311, -3.265, 6.28], [-3.867, 1.714, 6.28], [-10.311, 1.714, 6.28], [-3.867, -3.265, 6.28], [-4.124, 4.934, 6.349], [-4.124, -0.045, 6.349], [-10.567, -0.045, 6.349], [-4.124, -5.024, 6.349], [-7.215, -0.059, 6.391], [-7.215, -5.037, 6.391], [-7.215, 4.92, 6.391], [-0.771, -0.059, 6.391], [-7.428, -2.954, 6.592], [-7.428, -7.933, 6.592], [-7.428, 2.024, 6.592], [-7.428, 7.003, 6.592], [-10.654, -0.424, 8.116], [-4.21, 4.555, 8.116], [-4.21, -5.403, 8.116], [-4.21, -0.424, 8.116], [-10.506, -2.541, 8.281], [-4.063, 2.438, 8.281], [-10.506, 2.438, 8.281], [-4.063, -2.541, 8.281], [-7.239, -2.474, 8.318], [-7.239, -7.452, 8.318], [-7.239, 2.505, 8.318], [-7.239, 7.484, 8.318], [-7.064, -0.756, 8.411], [-7.064, -5.734, 8.411], [-7.064, 4.223, 8.411], [-0.62, -0.756, 8.411], [-5.841, 6.706, 8.925], [-5.841, 1.727, 8.925], [-5.841, -8.23, 8.925], [-5.841, -3.252, 8.925], [-5.635, 4.979, 9.025], [-5.635, 0.001, 9.025], [-12.079, 0.001, 9.025], [-5.635, -4.978, 9.025], [-8.874, -0.06, 9.099], [-8.874, -5.038, 9.099], [-8.874, 4.919, 9.099], [-2.43, -0.06, 9.099], [-8.664, -2.935, 9.228], [-2.22, 2.043, 9.228], [-8.664, 2.043, 9.228], [-2.22, -2.935, 9.228], [-11.918, -0.441, 10.73], [-5.462, 4.532, 10.723], [-5.48, -5.411, 10.728], [-5.46, -0.438, 10.732], [-5.682, 7.413, 10.84], [-5.659, 2.42, 10.878], [-5.697, -7.515, 10.847], [-5.677, -2.548, 10.885], [-8.858, -2.484, 10.928], [-2.415, 2.484, 10.933], [-8.86, 2.508, 10.917], [-2.416, -2.493, 10.943], [-9.055, -0.755, 11.041], [-9.043, -5.743, 11.035], [-9.058, 4.233, 11.062], [-2.593, -0.766, 11.056], [-10.303, -3.243, 11.526], [-3.831, 1.719, 11.57], [-10.307, 1.75, 11.486], [-3.845, -3.248, 11.58], [-4.035, 4.981, 11.61], [-4.032, -0.013, 11.648], [-10.486, 0.031, 11.602], [-4.061, -4.973, 11.639], [-7.25, -0.058, 11.764], [-7.254, -5.046, 11.785], [-7.236, 4.899, 11.772], [-0.797, -0.096, 11.818], [-7.468, -2.921, 11.927], [-7.452, -7.911, 11.926], [-7.454, 2.08, 11.887], [-7.429, 7.034, 11.914], [-10.679, -0.354, 13.304], [-4.217, 4.51, 13.294], [-4.331, -5.459, 13.319], [-4.248, -0.498, 13.338], [-10.507, -2.423, 13.393], [-3.98, 2.418, 13.519], [-10.512, 2.383, 13.414], [-4.055, -2.632, 13.566], [-7.364, -2.484, 13.66], [-7.353, -7.517, 13.641], [-7.319, 2.494, 13.604], [-7.306, 7.385, 13.635], [-7.112, -0.738, 13.779], [-7.224, -5.757, 13.835], [-7.052, 4.239, 13.793], [-0.639, -0.809, 13.87], [-5.813, 6.714, 14.356], [-5.846, 1.748, 14.201], [-5.876, -8.191, 14.338], [-5.929, -3.282, 14.307], [-5.55, 4.968, 14.298], [-5.639, 0.035, 14.264], [-12.019, 0.029, 14.344], [-5.704, -5.006, 14.318], [-8.923, 0.059, 14.407], [-9.001, -4.817, 14.286], [-8.995, 4.738, 14.355], [-2.541, -0.126, 14.443], [-8.842, -2.811, 14.547], [-2.231, 1.945, 14.655], [-8.771, 2.172, 14.501], [-2.214, -3.091, 14.603], [-7.154, 5.888, 15.88], [-5.916, 2.626, 15.962], [-3.222, 1.883, 16.301], [-6.651, 8.372, 15.881], [-8.624, 2.178, 16.415], [-5.27, -0.491, 16.922], [-2.921, -2.594, 16.32], [-10.9, -0.032, 16.97], [-8.188, -2.155, 16.266], [-5.694, -3.501, 16.297], [-11.38, 2.762, 15.926], [-4.254, 6.942, 15.849], [-7.481, -6.165, 15.968], [-7.142, -8.719, 15.945], [-6.84, 7.061, 18.804], [-4.507, 4.644, 17.795], [-2.191, 2.737, 18.857], [-0.019, 0.615, 18.863], [-7.288, 3.548, 18.808], [-5.092, 1.49, 18.905], [-2.709, -0.647, 18.544], [-10.106, 2.011, 18.967], [-7.877, -0.066, 18.577], [-5.46, -2.358, 18.995], [-3.2, -4.504, 18.617], [-10.39, -1.835, 18.93], [-8.156, -3.911, 18.676], [-5.845, -5.943, 18.495], [-7.196, 5.197, 21.216], [-4.894, 3.063, 21.216], [-2.593, 0.93, 21.216], [-6.735, 8.753, 21.216], [-7.656, 1.641, 21.216], [-5.355, -0.493, 21.216], [-3.053, -2.627, 21.216], [-10.418, 0.218, 21.216], [-8.116, -1.915, 21.216], [-5.815, -4.049, 21.216], [-9.957, 3.774, 21.216], [-4.434, 6.619, 21.216], [-8.577, -5.472, 21.216], [-6.275, -7.605, 21.216], [-6.966, 6.975, 23.673], [-4.664, 4.841, 23.673], [-2.363, 2.708, 23.673], [-0.061, 0.574, 23.673], [-7.426, 3.419, 23.673], [-5.124, 1.285, 23.673], [-2.823, -0.848, 23.673], [-10.188, 1.996, 23.673], [-7.886, -0.137, 23.673], [-5.585, -2.271, 23.673], [-3.283, -4.405, 23.673], [-10.648, -1.56, 23.673], [-8.346, -3.694, 23.673], [-6.045, -5.827, 23.673]]}, "structure_relaxed_by_DFT": {"cell_angstrom": [[-6.444, 9.957, 0.0], [-6.444, -9.957, 0.0], [0.0, 0.0, 29.173]], "elements": ["N", "N", "N", "N", "Mg", "Mg", "Mg", "Mg", "Si", "Si", "Si", "Si", "N", "N", "N", "N", "N", "N", "N", "N", "Si", "Si", "Si", "Si", "Mg", "Mg", "Mg", "Mg", "N", "N", "N", "N", "N", "N", "N", "N", "Mg", "Mg", "Mg", "Mg", "Si", "Si", "Si", "Si", "N", "N", "N", "N", "N", "N", "N", "N", "Si", "Si", "Si", "Si", "Mg", "Mg", "Mg", "Mg", "N", "N", "N", "N", "N", "N", "N", "N", "Mg", "Mg", "Mg", "Mg", "Si", "Si", "Si", "Si", "N", "N", "N", "N", "N", "N", "N", "N", "Si", "Si", "Si", "Si", "Mg", "Mg", "Mg", "Mg", "N", "N", "N", "N", "N", "N", "N", "N", "Mg", "Mg", "Mg", "Mg", "Si", "Si", "Si", "Si", "N", "N", "N", "N", "N", "N", "N", "N", "Si", "Si", "Si", "Si", "Mg", "Mg", "Mg", "Mg", "N", "N", "N", "N", "Li", "Li", "Li", "Li", "Li", "Li", "Li", "Li", "Li", "Li", "Li", "Li", "Li", "Li", "Li", "Li", "Li", "Li", "Li", "Li", "Li", "Li", "Li", "Li", "Li", "Li", "Li", "Li", "Li", "Li", "Li", "Li", "Li", "Li", "Li", "Li", "Li", "Li", "Li", "Li", "Li", "Li", "Li", "Li", "Li", "Li", "Li", "Li", "Li", "Li", "Li", "Li", "Li", "Li", "Li", "Li"], "positions_angstrom": [[-11.943, -0.466, 5.5], [-5.499, 4.513, 5.5], [-5.499, -5.445, 5.5], [-5.499, -0.466, 5.5], [-5.625, 7.481, 5.537], [-5.625, 2.503, 5.537], [-5.625, -7.455, 5.537], [-5.625, -2.476, 5.537], [-8.925, -2.378, 6.056], [-2.481, 2.601, 6.056], [-8.925, 2.601, 6.056], [-2.481, -2.378, 6.056], [-9.052, -0.76, 5.852], [-9.052, -5.739, 5.852], [-9.052, 4.218, 5.852], [-2.608, -0.76, 5.852], [-10.311, -3.265, 6.28], [-3.867, 1.714, 6.28], [-10.311, 1.714, 6.28], [-3.867, -3.265, 6.28], [-4.124, 4.934, 6.349], [-4.124, -0.045, 6.349], [-10.567, -0.045, 6.349], [-4.124, -5.024, 6.349], [-7.215, -0.059, 6.391], [-7.215, -5.037, 6.391], [-7.215, 4.92, 6.391], [-0.771, -0.059, 6.391], [-7.428, -2.954, 6.592], [-7.428, -7.933, 6.592], [-7.428, 2.024, 6.592], [-7.428, 7.003, 6.592], [-10.654, -0.424, 8.116], [-4.21, 4.555, 8.116], [-4.21, -5.403, 8.116], [-4.21, -0.424, 8.116], [-10.506, -2.541, 8.281], [-4.063, 2.438, 8.281], [-10.506, 2.438, 8.281], [-4.063, -2.541, 8.281], [-7.239, -2.474, 8.318], [-7.239, -7.452, 8.318], [-7.239, 2.505, 8.318], [-7.239, 7.484, 8.318], [-7.064, -0.756, 8.411], [-7.064, -5.734, 8.411], [-7.064, 4.223, 8.411], [-0.62, -0.756, 8.411], [-5.841, 6.706, 8.925], [-5.841, 1.727, 8.925], [-5.841, -8.23, 8.925], [-5.841, -3.252, 8.925], [-5.635, 4.979, 9.025], [-5.635, 0.001, 9.025], [-12.079, 0.001, 9.025], [-5.635, -4.978, 9.025], [-8.874, -0.06, 9.099], [-8.874, -5.038, 9.099], [-8.874, 4.919, 9.099], [-2.43, -0.06, 9.099], [-8.664, -2.935, 9.228], [-2.22, 2.043, 9.228], [-8.664, 2.043, 9.228], [-2.22, -2.935, 9.228], [-11.914, -0.45, 10.722], [-5.457, 4.528, 10.717], [-5.479, -5.416, 10.724], [-5.456, -0.444, 10.721], [-5.676, 7.41, 10.842], [-5.657, 2.418, 10.879], [-5.693, -7.514, 10.85], [-5.672, -2.547, 10.886], [-8.854, -2.482, 10.928], [-2.414, 2.482, 10.932], [-8.86, 2.504, 10.914], [-2.414, -2.494, 10.944], [-9.051, -0.753, 11.035], [-9.043, -5.743, 11.027], [-9.06, 4.231, 11.048], [-2.594, -0.766, 11.047], [-10.301, -3.246, 11.519], [-3.831, 1.718, 11.558], [-10.309, 1.745, 11.48], [-3.843, -3.252, 11.574], [-4.033, 4.976, 11.62], [-4.035, -0.016, 11.652], [-10.485, 0.023, 11.605], [-4.059, -4.979, 11.643], [-7.236, -0.056, 11.779], [-7.259, -5.037, 11.795], [-7.236, 4.904, 11.768], [-0.793, -0.102, 11.821], [-7.462, -2.926, 11.905], [-7.449, -7.926, 11.906], [-7.455, 2.067, 11.858], [-7.428, 7.028, 11.9], [-10.686, -0.37, 13.294], [-4.216, 4.508, 13.294], [-4.324, -5.48, 13.306], [-4.253, -0.505, 13.319], [-10.516, -2.449, 13.408], [-3.996, 2.409, 13.522], [-10.511, 2.365, 13.422], [-4.067, -2.621, 13.572], [-7.351, -2.487, 13.643], [-7.35, -7.528, 13.621], [-7.31, 2.482, 13.579], [-7.304, 7.376, 13.629], [-7.094, -0.752, 13.747], [-7.22, -5.772, 13.801], [-7.056, 4.23, 13.738], [-0.64, -0.819, 13.84], [-5.824, 6.69, 14.345], [-5.85, 1.732, 14.157], [-5.88, -8.205, 14.32], [-5.929, -3.308, 14.271], [-5.556, 4.926, 14.321], [-5.621, 0.01, 14.333], [-12.012, 0.008, 14.365], [-5.694, -5.032, 14.312], [-8.908, 0.011, 14.393], [-9.005, -4.851, 14.354], [-8.986, 4.722, 14.368], [-2.55, -0.145, 14.415], [-8.834, -2.823, 14.509], [-2.234, 1.928, 14.619], [-8.762, 2.141, 14.466], [-2.224, -3.089, 14.579], [-7.135, 5.911, 15.9], [-5.916, 2.607, 15.916], [-3.192, 1.928, 16.271], [-6.676, 8.373, 15.862], [-8.638, 2.116, 16.358], [-5.224, -0.508, 16.89], [-2.92, -2.649, 16.294], [-10.973, -0.113, 16.883], [-8.2, -2.266, 16.252], [-5.689, -3.566, 16.262], [-11.369, 2.752, 15.936], [-4.311, 6.927, 15.866], [-7.388, -6.22, 15.918], [-7.154, -8.74, 15.906], [-6.772, 7.045, 18.738], [-4.583, 4.642, 17.63], [-2.16, 2.762, 18.802], [-0.031, 0.623, 18.78], [-7.309, 3.521, 18.721], [-5.029, 1.475, 18.883], [-2.681, -0.738, 18.557], [-10.107, 1.98, 18.894], [-7.866, -0.095, 18.574], [-5.531, -2.394, 18.962], [-3.137, -4.478, 18.604], [-10.359, -1.83, 18.875], [-8.25, -3.973, 18.642], [-5.841, -5.873, 18.471], [-7.189, 5.198, 21.177], [-4.888, 3.064, 21.177], [-2.586, 0.93, 21.177], [-6.729, 8.754, 21.177], [-7.65, 1.641, 21.177], [-5.348, -0.492, 21.177], [-3.047, -2.626, 21.177], [-10.411, 0.219, 21.177], [-8.11, -1.915, 21.177], [-5.808, -4.049, 21.177], [-9.951, 3.775, 21.177], [-4.428, 6.62, 21.177], [-8.57, -5.471, 21.177], [-6.269, -7.605, 21.177], [-6.959, 6.976, 23.634], [-4.658, 4.842, 23.634], [-2.356, 2.708, 23.634], [-0.055, 0.575, 23.634], [-7.419, 3.42, 23.634], [-5.118, 1.286, 23.634], [-2.816, -0.848, 23.634], [-10.181, 1.997, 23.634], [-7.88, -0.137, 23.634], [-5.578, -2.27, 23.634], [-3.277, -4.404, 23.634], [-10.641, -1.559, 23.634], [-8.34, -3.693, 23.634], [-6.038, -5.827, 23.634]]}, "work_of_adhesion_is_capped": "The calculated work to part is larger than the metal's own work of cohesion, so the work of adhesion is the latter. The work to part is the interface's, and a margin of under about 0.1 J/m² doesn't settle which would break first.", "notes_on_the_results": {"warnings": ["The first layer's atoms have moved sideways against one another by 0.9 Å in rms, so that layer has turned or rearranged under the rest of the film, and the results are for that structure. In PET-MAD this placing takes 1.38 J/m² to part, against a median of 1.36 for all 16.", "By PET-MAD's energies of known phases, these two would react, by 0.04 eV an atom. This is their contact before any new phase has grown."]}, "run_times": ["search of a film's placings with PET-MAD (184 atoms): 199 s on 16 vCPUs (AMD EPYC).", "r²SCAN+rVV10 relaxation of a slab, 5 runs (56 to 184 atoms): 64 to 1,088 s each on 16 vCPUs (AMD EPYC, Intel Xeon).", "r²SCAN+rVV10 levels of a slab (184 atoms): 128 s on 16 vCPUs (Intel Xeon)."]}